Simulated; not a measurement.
{"formula": "Gd4PtCd", "space_group": "F-43m", "property": "orbital make-up of the electronic states", "method": {"name": "r²SCAN, with Löwdin's projections of the states", "program": "our DFT code", "known_error": "In our tests on 61 crystals, our DFT code and VASP agreed within 0.05 eV on a centre and 1 point on a share nine times in ten, but another choice of orbitals often changes a share by 10 to 60% of itself, and typically moves a centre by 0.1 eV, or by 0.3 for an early metal's d and 0.7 for a metal's p."}, "notes": ["Our DFT code projects the states on free atoms' orbitals, made orthogonal by Löwdin's method, and our own script averages over energy, so counts and shares are approximate.", "A shell's centre is the mean energy of the middle 80% of its filled states, over all its element's atoms, and its marks are the means around their 10% and 90% points. Its count includes its share of the bonds, so a formally empty shell has one too.", "In our tests against measurement (in arXiv:1505.05245 and arXiv:2007.11150), r²SCAN put the d states of Zn and Cd 1.6 to 3.2 eV too high.", "r²SCAN puts Gd's filled 4f states about 3 eV too high, and its empty ones too low.", "Energies are from the Fermi level, and states are counted down to −12 eV, or −17 for Gd 5d and Cd 4d. A shell may have gaps between its marks, so its centre is a mean and needn't be a level. Weight in a distant band can pull a mark far out, and the centre too.", "Densities of states are of both spins, and are converged to about 5%, except beside narrow peaks and in dips. Those at the Fermi level are averaged over about 0.1 eV, so beside a steep edge they take in its tail.", "The rest of the states lies in shells that aren't named, such as most elements' outer s, or in no orbital, as between the atoms. Most metals' empty p shells aren't projected on, so their neighbours' counts and shares take in part of that weight.", "The d shell of Gd is wide enough to take in part of the neighbours' states, so its weight in the filled states and at the Fermi level can be too high.", "These states are calculated without spin–orbit coupling, which would split Gd 4f and Pt 5d.", "The remaining notes are on the crystal's structure and ground state.", "r²SCAN can choose the wrong magnetic order in a metal."], "caution": "The crystal's structure or ground state is in some doubt; see the notes after the results.", "values": {"filled_shells": {"Gd 5d": {"electrons_per_atom": 2.2, "centre_eV": -1.67, "lower_mark_eV": -4.3, "upper_mark_eV": -0.3}, "Gd 4f": {"electrons_per_atom": 7.0, "centre_eV": -5.65, "lower_mark_eV": -5.8, "upper_mark_eV": -5.4}, "Pt 5d": {"electrons_per_atom": 8.9, "centre_eV": -3.89, "lower_mark_eV": -4.4, "upper_mark_eV": -3.3}, "Cd 4d": {"electrons_per_atom": 9.9, "centre_eV": -8.86, "lower_mark_eV": -9.2, "upper_mark_eV": -8.6}}, "states_at_the_fermi_level_per_eV_per_atom": 0.79, "mean_states_per_eV_per_atom_in_ranges_from_the_fermi_level": {"−1.5 to 0 eV": 0.75, "−0.3 to 0 eV": 0.59, "0 to 0.3 eV": 1.08, "0 to 1.5 eV": 2.33}, "shares_at_the_fermi_level_percent": {"Gd 5d": 69, "Gd 4f": 4, "Pt 5d": 3, "the rest": 24}, "states_at_the_fermi_level_per_eV_per_atom_of_its_element": {"Gd 5d": 0.82, "Gd 4f": 0.045, "Pt 5d": 0.13, "Cd 4d": 0.013}}, "structure": {"cell": {"a": 13.822}, "sites": [["Gd", "16e", 0.1015, 0.1015, 0.1015], ["Gd", "24f", 0.3139, 0, 0], ["Gd", "24g", 0.5589, 0.25, 0.25], ["Pt", "16e", 0.893, 0.893, 0.893], ["Cd", "16e", 0.33, 0.33, 0.33]], "relaxed_in": "r²SCAN", "starting_structure": "a calculated one from the Open Quantum Materials Database"}, "ground_state": {"method": "r²SCAN", "program": "our DFT code", "energy_above_hull_meV_per_atom": 3, "magnetic_order": "ferrimagnetic"}, "notes_on_the_results": {"notes": ["Within 1.5 eV of the Fermi level the density of states, per eV and atom and averaged over about 0.1 eV, is highest (8.72) at +1.45 eV. Within 1.5 eV of the Fermi level it is lowest (0.55) at −1.40 eV.", "The remaining notes are on the crystal's structure and ground state.", "In its magnetic order, a distortion strains the crystal by up to 0.7% and shifts atoms by up to 0.04 Å, which is averaged out in the structure that is given."]}, "run_times": {"this_property": ["Our DFT code, r²SCAN single point with density of states (24 atoms, 5×5×5 k-mesh, 9×9×9 k-mesh for the density of states, spin-polarised): 27 min on 16 vCPUs (Intel Xeon)."]}}